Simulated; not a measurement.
{"formula": "NbPdAl", "space_group": "I4mm", "property": "plasma frequency and Fermi velocity", "method": {"name": "r²SCAN", "program": "The DFT code and BoltzTraP2 26.3.1", "known_error": "In our tests on 28 metals, its plasma frequencies missed the measured ones by 13% in the median and were mostly too high, most of all in the magnets Fe and FeSn, at 1.7 and 2.6 times the measured."}, "notes": ["BoltzTraP2 interpolated the bands from 351 irreducible k-points. The sums over the Fermi surface are at 300 K, without spin–orbit coupling. The plasma frequency is Drude's, unscreened. All electrons are taken to have one mean free path λ, which isn't calculated. Correlations that make electrons heavier are left out."], "structure": {"cell": {"a": 2.888, "c": 11.142}, "sites": [["Nb", "2a", 0, 0, 0], ["Pd", "2a", 0, 0, 0.3144], ["Al", "2a", 0, 0, 0.6734]], "relaxed_in": "r²SCAN", "starting_structure": "a calculated one from the Alexandria database"}, "values": {"plasma_frequency_eV": 4.25, "rms_fermi_velocity_1e5_m_per_s": 5.73, "resistivity_times_mean_free_path_1e-16_ohm_m2": 16.7, "lowest_plasma_frequency_eV": 3.68, "highest_plasma_frequency_eV": 4.5, "resistivity_times_mean_free_path_along_best_axis_1e-16_ohm_m2": 13.9, "resistivity_times_mean_free_path_along_worst_axis_1e-16_ohm_m2": 28.2}, "ground_state": {"method": "r²SCAN", "program": "dft", "energy_above_hull_meV_per_atom": 17, "magnetic_order": "none"}, "notes_on_the_results": {"notes": ["The plasma frequency is 4.50 eV in the ab plane and 3.68 along c, with a root mean square of 4.25. On their own k-mesh, these sums have 0.33 states per eV and atom at the Fermi level.", "The resistivity times λ is 13.9 × 10⁻¹⁶ Ω m² in the ab plane and 28.2 along c, with a harmonic mean of 16.7."]}, "run_times": {"this_property": ["r²SCAN single point with band energies, 3 runs (3 atoms, 1,125 k-points): from 9 s (bands at 161 k-points) to 11 s (bands at 320 k-points) on 4 vCPUs (AMD EPYC), summing to 30 s.", "BoltzTraP2, band interpolation and Boltzmann transport, 2 runs (3 atoms, 2 bands): 7 s (351 irreducible k-points) and 8 s (161 irreducible k-points) on 4 vCPUs (AMD EPYC).", "Together these used 3.0 vCPU-minutes."]}}